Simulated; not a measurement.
{"formula": "ZrTi2Zn", "space_group": "P4/mmm", "property": "Bader charges", "method": {"name": "r²SCAN, with Bader's analysis of the density", "program": "our DFT code", "known_error": "In our tests on over 100 crystals, our DFT code's and VASP's mean charges of an element differed by 0.01 e in the median, and by about 0.3 e at most, in perchlorates, where our DFT code's match a calculation with all the electrons."}, "notes": ["A Bader charge is not an oxidation state: in a salt it's usually smaller, and in an alloy it also counts how the atoms share the space.", "Our own script averages the atoms' charges, and gives any maximum of the density on a bond between two like atoms of a non-metal or metalloid to those atoms.", "Electrons between the atoms, as in an electride, count as an atom's unless the density has a maximum there.", "The remaining notes are on the crystal's structure and ground state.", "r²SCAN can give a metal moments that are too large, or that the real one lacks, and can choose the wrong order."], "structure": {"cell": {"a": 4.123, "c": 4.176}, "sites": [["Zr", "1a", 0, 0, 0], ["Ti", "2e", 0, 0.5, 0.5], ["Zn", "1c", 0.5, 0.5, 0]], "relaxed_in": "r²SCAN", "starting_structure": "a calculated one from the Alexandria database"}, "values": {"mean_charges_e": {"Zr": 0.53, "Ti": 0.5, "Zn": -1.53}, "mean_basin_volumes_Å3": {"Zr": 18.5, "Ti": 15.1, "Zn": 22.2}}, "ground_state": {"method": "r²SCAN", "program": "our DFT code", "energy_above_hull_meV_per_atom": 59, "magnetic_order": "antiferromagnetic"}, "repeats": [{"of": "Bader's analysis", "report": ["The program critic2 divided VASP's r²SCAN density of our DFT code's structure among the atoms by Bader's method.", "Bader charges, in e, as each element's mean: Zr +0.49, Ti +0.51 and Zn −1.52."]}], "run_times": {"this_property": ["Our DFT code, r²SCAN single point with Bader charges (8 atoms, 1,568 k-points, spin-polarised): 33 s on 16 vCPUs (AMD EPYC)."]}}